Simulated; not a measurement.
{"material": "PdH on Ge(110)", "family": "metallic compounds on silicon and germanium", "design": {"semiconductor": "Ge", "face": "(110)", "contact": "PdH"}, "name": "PdH on Ge(110)", "semiconductor": "Ge", "semiconductor_face": "(110)", "contact": "PdH", "contact_structure": "relaxed from COD 1539199", "contact_space_group": "Fm-3m", "spin": "none, so any magnetic order is left out", "terminating_element": null, "segregated_element": null, "method": "Periodic cells of alternating semiconductor and contact, each with two interfaces and its own orientation of the contact, which takes the strain. The learned potential PET-MAD chose each cell's endings and arrangement. Our DFT code then relaxed all but the semiconductor's middle in r²SCAN (PAW, 480 eV). A barrier joins r²SCAN's Fermi level to the bulk's HSE06 band edges through the electrostatic potential in that middle, with spin–orbit coupling in the valence edge. It and the interface energy are means of the cell's two interfaces. The interface energy is against the bulk semiconductor and the strained contact, whose strain energy is the learned potential's, at the chemical potentials given, and against the pure element for any added atoms. A relaxation has settled once its forces are under 0.12 eV/Å and the next step promises under 0.03 eV, or once they are under 0.35 eV/Å and two steps have gained under 0.03 eV.", "check_against_measurements": {"summary": "This method failed its comparison with measurements on such contacts. Against published barriers of 12 compound contacts on Si and Ge, half of them sputtered nitrides and most with one reading, it was 0.30 eV off (root mean square). The difference between two contacts was 0.36 eV off, which is worse than the 0.26 eV of predicting none, and had the right sign in only 7 of 18 pairs that differ by 0.2 eV or more. Three of the nitrides, including the worst miss, had an amorphous layer at the interface, which the calculation lacks, but it fails without them too. SiGe and interface energies are unchecked. So these values are this method's, and aren't known to be a real contact's.", "properties": {}}, "known_limit": "In the comparison with measurements, six of the seven contacts on Ge whose electron barriers were calculated under 0.35 eV measure 0.49 to 0.60 eV. So a low calculated electron barrier on Ge, or a high one for holes, is probably not a real contact's.", "notes": ["every interface is clean and at 0 K; the search lets the outer 3 to 4 Å of each crystal mix, which for a reactive metal can take up most or all of the contact, as that may be only 11 Å thick", "the search is short and can miss the lowest arrangement, and the barriers have no image lowering or band bending", "the k-mesh is shifted to leave out the zone's centre, so states at a band's very edge aren't sampled; a negative barrier means that the Fermi level lies in the band, and its size is rough", "VASP supplied the band edges' small steps from the k-mesh to the true extrema, and the spin–orbit shift"], "caution": "Some of these results are doubtful; see the notes after them.", "electron_barrier_eV": 0.55, "hole_barrier_eV": 0.1, "hse06_band_gap_eV": 0.65, "interface_energy_J_per_m2": -0.35, "values_are": "means over the cells", "cells_without_a_result": 0, "barrier_standard_error_eV": 0.1, "barrier_standard_error_is": "from the 0.14 eV by which such a contact's cells usually scatter", "chemical_potentials_against_the_elements_eV": {"Ge": 0.0, "Pd": -0.07, "H": -0.07}, "cells": [{"contact_face": "(110)", "contact_strains_percent": [-2.1, -2.1], "area_angstrom2": 45.6, "formula": "H34Ge52Pd40", "electron_barrier_eV": 0.5, "hole_barrier_eV": 0.15, "interface_energy_J_per_m2": -0.51, "k_mesh": [4, 4, 1], "largest_force_eV_per_angstrom": 0.03, "relaxation_settled": true, "thickest_mixed_layer_angstrom": 3.5, "contact_atoms": 74, "contact_atoms_over_3.6_angstrom_from_the_semiconductors": 36, "structure_from_the_learned_potential": {"lattice_angstrom": [[4.013, 5.676, 0.0], [-4.013, 5.676, 0.0], [1.86, 2.023, 40.868]], "species": ["H", "H", "H", "H", "Pd", "Pd", "Pd", "Pd", "H", "H", "H", "H", "H", "Pd", "Pd", "Pd", "H", "Pd", "Ge", "Pd", "H", "Ge", "Ge", "Pd", "Pd", "Pd", "Pd", "Pd", "Ge", "Ge", "Ge", "Ge", "Ge", "Ge", "Ge", "Ge", "Ge", "Ge", "Ge", "Ge", "Ge", "Ge", "Ge", "Ge", "Ge", "Ge", "Ge", "Ge", "Ge", "Ge", "Ge", "Ge", "Ge", "Ge", "Ge", "Ge", "Ge", "Ge", "Ge", "Ge", "Ge", "Ge", "Ge", "Ge", "Ge", "Ge", "Ge", "Ge", "Ge", "Ge", "Ge", "Ge", "Ge", "Pd", "Pd", "Pd", "Pd", "Pd", "Ge", "Ge", "Ge", "Pd", "Pd", "Pd", "Pd", "Ge", "H", "H", "Pd", "H", "H", "H", "H", "H", "Pd", "Pd", "Pd", "Pd", "H", "H", "H", "H", "Pd", "H", "Pd", "H", "Pd", "H", "Pd", "H", "Pd", "H", "Pd", "H", "Pd", "H", "Pd", "H", "Pd", "H", "Pd", "H", "Pd", "H", "Pd", "H"], "cartesian_positions_angstrom": [[-0.513, 3.315, -17.689], [3.512, 6.212, -17.61], [-0.482, 9.05, -17.765], [-0.788, 6.1, -17.601], [-2.67, 6.126, -17.342], [1.346, 3.484, -17.232], [1.235, 8.92, -17.026], [0.756, 6.189, -16.591], [-2.648, 7.525, -16.296], [0.412, 4.509, -16.114], [0.273, 7.798, -16.078], [-2.801, 4.883, -16.07], [-1.69, 3.185, -15.623], [-0.429, 1.956, -15.592], [-0.437, 10.325, -15.178], [-1.33, 7.54, -14.976], [2.215, 3.55, -15.549], [-1.815, 4.636, -14.496], [1.917, 6.372, -14.438], [0.883, 4.151, -14.322], [-0.662, 6.018, -14.295], [-3.292, 6.55, -13.57], [0.292, 8.997, -13.085], [0.16, 6.503, -12.769], [-1.389, 2.388, -12.565], [2.92, 5.198, -12.326], [-2.054, 8.201, -12.225], [-2.268, 5.017, -11.762], [0.196, 4.131, -11.831], [2.052, 7.185, -10.277], [-2.057, 7.142, -10.043], [-0.042, 11.312, -10.023], [0.003, 5.781, -9.945], [2.02, 8.49, -8.104], [-2.005, 8.526, -8.005], [0.01, 9.91, -8.022], [0.003, 4.251, -8.006], [-2.007, 7.095, -6.02], [2.007, 7.095, -6.02], [-4.013, 5.676, -6.02], [0.0, 5.676, -6.02], [0.0, 9.932, -4.013], [0.0, 4.257, -4.013], [-2.007, 8.514, -4.013], [-2.007, 2.838, -4.013], [-2.007, 7.095, -2.007], [2.007, 7.095, -2.007], [-4.013, 5.676, -2.007], [0.0, 5.676, -2.007], [0.0, 9.932, 0.0], [0.0, 4.257, 0.0], [-2.007, 8.514, 0.0], [-2.007, 2.838, 0.0], [-2.007, 7.095, 2.007], [2.007, 7.095, 2.007], [-4.013, 5.676, 2.007], [0.0, 5.676, 2.007], [0.0, 9.932, 4.013], [0.0, 4.257, 4.013], [-2.007, 8.514, 4.013], [-2.007, 2.838, 4.013], [-2.007, 7.095, 6.02], [2.007, 7.095, 6.02], [-4.013, 5.676, 6.02], [0.0, 5.676, 6.02], [0.004, 9.881, 7.973], [-0.013, 4.21, 7.986], [-2.007, 2.799, 8.015], [-2.007, 8.491, 8.117], [1.945, 6.844, 9.83], [-0.07, 11.042, 10.139], [-0.038, 5.279, 10.186], [-1.775, 8.315, 10.665], [-2.105, 5.92, 11.433], [0.395, 7.382, 11.693], [-0.696, 1.436, 11.996], [0.648, 3.911, 12.096], [-0.494, 9.955, 12.369], [-1.991, 3.544, 12.485], [1.598, 5.926, 13.414], [-2.591, 7.355, 13.5], [-0.932, 5.409, 13.938], [0.253, 7.86, 14.522], [-0.893, 2.5, 14.59], [1.728, 3.814, 14.778], [0.079, 10.265, 14.885], [1.61, 8.323, 15.441], [-1.517, 5.389, 15.681], [-2.838, 6.544, 15.877], [1.588, 5.08, 16.076], [-2.01, 8.208, 16.076], [-0.485, 3.65, 16.051], [-0.699, 1.291, 16.149], [0.069, 7.04, 16.17], [-0.136, 5.341, 16.715], [2.994, 5.322, 17.084], [-0.772, 8.15, 17.239], [-0.81, 2.606, 17.448], [1.042, 8.225, 17.787], [-3.174, 5.406, 17.694], [1.267, 5.397, 17.972], [1.172, 2.582, 17.902], [1.275, 3.934, 19.01], [-0.999, 1.164, 19.257], [1.147, 6.826, 19.0], [-0.969, 3.76, 18.849], [-2.895, 4.001, 18.832], [-0.863, 6.724, 19.185], [-2.754, 6.756, 18.844], [-0.88, 9.625, 19.224], [-0.838, 5.363, 20.425], [1.3, 8.175, 20.784], [-0.846, 8.21, 20.548], [-2.68, 5.35, 20.1], [3.215, 5.386, 20.514], [1.069, 2.568, 20.822], [-0.822, 2.544, 20.417], [1.047, 5.441, 20.571], [-2.871, 6.83, 22.084], [-0.557, 9.642, 21.608], [1.012, 3.934, 22.138], [-0.682, 0.89, 22.05], [1.17, 6.744, 22.025], [-0.834, 3.95, 21.765], [-2.75, 3.937, 22.039], [-0.761, 6.98, 21.967]]}, "structure_relaxed_in_r2scan": {"lattice_angstrom": [[4.013, 5.676, 0.0], [-4.013, 5.676, 0.0], [1.844, 2.123, 40.918]], "species": ["H", "H", "H", "H", "Pd", "Pd", "Pd", "Pd", "H", "H", "H", "H", "H", "Pd", "Pd", "Pd", "H", "Pd", "Ge", "Pd", "H", "Ge", "Ge", "Pd", "Pd", "Pd", "Pd", "Pd", "Ge", "Ge", "Ge", "Ge", "Ge", "Ge", "Ge", "Ge", "Ge", "Ge", "Ge", "Ge", "Ge", "Ge", "Ge", "Ge", "Ge", "Ge", "Ge", "Ge", "Ge", "Ge", "Ge", "Ge", "Ge", "Ge", "Ge", "Ge", "Ge", "Ge", "Ge", "Ge", "Ge", "Ge", "Ge", "Ge", "Ge", "Ge", "Ge", "Ge", "Ge", "Ge", "Ge", "Ge", "Ge", "Pd", "Pd", "Pd", "Pd", "Pd", "Ge", "Ge", "Ge", "Pd", "Pd", "Pd", "Pd", "Ge", "H", "H", "Pd", "H", "H", "H", "H", "H", "Pd", "Pd", "Pd", "Pd", "H", "H", "H", "H", "Pd", "H", "Pd", "H", "Pd", "H", "Pd", "H", "Pd", "H", "Pd", "H", "Pd", "H", "Pd", "H", "Pd", "H", "Pd", "H", "Pd", "H", "Pd", "H"], "cartesian_positions_angstrom": [[-0.504, 3.245, -17.736], [3.558, 6.136, -17.651], [-0.489, 9.01, -17.81], [-0.75, 6.013, -17.704], [-2.651, 6.068, -17.401], [1.363, 3.443, -17.231], [1.178, 8.864, -16.998], [0.599, 6.125, -16.471], [-2.637, 7.445, -16.331], [0.416, 4.398, -16.035], [0.178, 7.768, -16.019], [-2.815, 4.825, -16.106], [-1.723, 3.131, -15.585], [-0.442, 1.922, -15.65], [-0.429, 10.309, -15.146], [-1.442, 7.528, -14.949], [2.22, 3.552, -15.551], [-1.783, 4.592, -14.541], [1.911, 6.382, -14.407], [0.9, 4.122, -14.279], [-0.768, 6.036, -14.317], [-3.425, 6.71, -13.496], [0.234, 9.044, -13.05], [0.079, 6.491, -12.797], [-1.507, 2.429, -12.482], [2.826, 5.229, -12.264], [-2.058, 8.259, -12.138], [-2.336, 5.145, -11.87], [0.122, 4.142, -11.786], [2.112, 7.199, -10.179], [-2.014, 7.115, -9.992], [-0.005, 11.319, -9.993], [0.065, 5.812, -9.905], [2.029, 8.516, -8.049], [-1.998, 8.533, -7.983], [0.014, 9.902, -8.007], [0.015, 4.251, -7.982], [-2.007, 7.095, -6.02], [2.007, 7.095, -6.02], [-4.013, 5.676, -6.02], [0.0, 5.676, -6.02], [0.0, 9.932, -4.013], [0.0, 4.257, -4.013], [-2.007, 8.514, -4.013], [-2.007, 2.838, -4.013], [-2.007, 7.095, -2.007], [2.007, 7.095, -2.007], [-4.013, 5.676, -2.007], [0.0, 5.676, -2.007], [0.0, 9.932, 0.0], [0.0, 4.257, 0.0], [-2.007, 8.514, 0.0], [-2.007, 2.838, 0.0], [-2.007, 7.095, 2.007], [2.007, 7.095, 2.007], [-4.013, 5.676, 2.007], [0.0, 5.676, 2.007], [0.0, 9.932, 4.013], [0.0, 4.257, 4.013], [-2.007, 8.514, 4.013], [-2.007, 2.838, 4.013], [-2.007, 7.095, 6.02], [2.007, 7.095, 6.02], [-4.013, 5.676, 6.02], [0.0, 5.676, 6.02], [-0.019, 9.874, 7.957], [-0.04, 4.22, 7.972], [-2.029, 2.795, 8.003], [-2.034, 8.5, 8.096], [1.935, 6.849, 9.826], [-0.118, 10.974, 10.147], [-0.079, 5.237, 10.196], [-1.867, 8.216, 10.621], [-2.173, 5.845, 11.429], [0.338, 7.329, 11.619], [-0.787, 1.334, 12.035], [0.493, 3.748, 12.05], [-0.602, 9.852, 12.314], [-2.101, 3.446, 12.574], [1.477, 5.725, 13.28], [-2.517, 7.328, 13.469], [-0.974, 5.378, 13.912], [0.355, 7.854, 14.452], [-0.728, 2.561, 14.616], [1.855, 3.752, 14.803], [0.158, 10.245, 14.906], [1.745, 8.199, 15.368], [-1.435, 5.39, 15.72], [-2.752, 6.524, 15.881], [1.769, 5.214, 15.906], [-1.97, 8.177, 16.165], [-0.372, 3.676, 15.994], [-0.506, 1.408, 16.138], [0.152, 7.133, 16.149], [0.091, 5.381, 16.532], [3.057, 5.374, 17.103], [-0.669, 8.186, 17.23], [-0.787, 2.699, 17.455], [1.116, 8.282, 17.825], [-3.196, 5.445, 17.754], [1.315, 5.419, 17.907], [1.006, 2.626, 17.957], [1.293, 3.991, 19.014], [-0.949, 1.15, 19.4], [1.198, 6.842, 18.998], [-0.926, 3.764, 18.891], [-2.867, 4.03, 18.892], [-0.913, 6.826, 19.288], [-2.744, 6.812, 18.854], [-0.82, 9.651, 19.301], [-0.828, 5.422, 20.458], [1.29, 8.213, 20.858], [-0.809, 8.254, 20.571], [-2.685, 5.386, 20.104], [3.228, 5.407, 20.57], [1.001, 2.596, 20.895], [-0.806, 2.59, 20.446], [1.105, 5.51, 20.321], [-2.861, 6.85, 22.064], [-0.577, 9.621, 21.752], [0.964, 3.961, 22.23], [-0.722, 0.902, 22.072], [1.189, 6.768, 22.031], [-0.841, 4.037, 21.746], [-2.742, 3.973, 22.067], [-0.792, 6.986, 21.961]]}}, {"contact_face": "(110)", "contact_strains_percent": [-2.1, -2.1], "area_angstrom2": 68.3, "formula": "H47Ge73Pd57", "electron_barrier_eV": 0.61, "hole_barrier_eV": 0.04, "interface_energy_J_per_m2": -0.19, "rough_electron_barriers_at_the_semiconductors_upper_and_lower_faces_from_the_field_in_its_middle_eV": [0.69, 0.53], "depth_of_the_deepest_atom_whose_bonding_differs_from_the_bulks_angstrom": 4.1, "k_mesh": [4, 4, 1], "largest_force_eV_per_angstrom": 0.106, "relaxation_settled": true, "thickest_mixed_layer_angstrom": 5.0, "contact_atoms": 104, "contact_atoms_over_3.6_angstrom_from_the_semiconductors": 43, "structure_from_the_learned_potential": {"lattice_angstrom": [[4.013, 5.676, 0.0], [-8.027, 5.676, 0.0], [-2.231, 1.677, 38.61]], "species": ["H", "H", "H", "H", "H", "H", "H", "Pd", "Pd", "Pd", "Pd", "Pd", "H", "H", "H", "H", "Pd", "Pd", "Pd", "Pd", "Ge", "Ge", "Ge", "Pd", "H", "Pd", "Pd", "Ge", "Pd", "Pd", "Ge", "Pd", "Ge", "Pd", "Ge", "Pd", "Ge", "Ge", "Pd", "Ge", "Pd", "Pd", "Ge", "Ge", "Ge", "Ge", "Ge", "Ge", "Ge", "Ge", "Ge", "Ge", "Ge", "Ge", "Ge", "Ge", "Ge", "Ge", "Ge", "Ge", "Ge", "Ge", "Ge", "Ge", "Ge", "Ge", "Ge", "Ge", "Ge", "Ge", "Ge", "Ge", "Ge", "Ge", "Ge", "Ge", "Ge", "Ge", "Ge", "Ge", "Ge", "Ge", "Ge", "Ge", "Ge", "Ge", "Ge", "Ge", "Ge", "Ge", "Ge", "Ge", "Ge", "Ge", "Ge", "Ge", "Ge", "Pd", "Ge", "Ge", "Ge", "Pd", "Ge", "Pd", "Ge", "Pd", "Pd", "Pd", "Ge", "Pd", "Pd", "Pd", "H", "Pd", "Ge", "Ge", "H", "H", "Pd", "Pd", "H", "H", "Pd", "Pd", "H", "H", "H", "Pd", "H", "H", "Pd", "Pd", "Pd", "Pd", "H", "H", "H", "H", "H", "H", "H", "Pd", "Pd", "Pd", "Pd", "Pd", "Pd", "H", "H", "H", "H", "H", "H", "Pd", "Pd", "Pd", "Pd", "Pd", "Pd", "H", "H", "H", "H", "H", "H", "Pd", "Pd", "Pd", "Pd", "Pd", "Pd", "H", "H", "H", "H", "H", "H"], "cartesian_positions_angstrom": [[-2.052, 9.983, -20.378], [-2.585, 6.38, -16.803], [-5.28, 6.006, -16.667], [-1.436, 2.933, -15.664], [-4.085, 10.529, -16.479], [-0.091, 7.344, -16.7], [1.197, 3.691, -16.347], [-5.88, 7.662, -16.187], [0.557, 5.623, -16.183], [-4.827, 3.487, -16.289], [-2.146, 4.626, -16.168], [-0.615, 0.718, -15.792], [-2.56, 8.918, -16.013], [-3.776, 4.74, -15.438], [-4.615, 8.336, -15.184], [-0.846, 5.415, -15.07], [-3.025, 7.393, -15.27], [0.087, 3.351, -14.608], [-2.606, 2.199, -14.454], [-2.781, 10.079, -14.369], [1.909, 5.371, -14.102], [-6.912, 6.858, -14.087], [-1.081, 8.268, -13.868], [-3.771, 4.724, -13.655], [-3.85, 6.477, -13.868], [-5.273, 8.777, -13.466], [-0.403, 5.925, -13.268], [-1.55, 3.792, -12.759], [-2.99, 7.207, -12.392], [-5.741, 6.048, -12.118], [-3.326, 9.638, -11.95], [0.19, 2.272, -11.831], [1.737, 4.216, -11.497], [-3.553, 2.679, -11.726], [-3.663, 5.1, -10.997], [3.579, 5.489, -10.259], [-1.541, 7.514, -10.461], [-1.82, 1.825, -10.197], [0.333, 5.828, -10.336], [-6.493, 6.98, -9.94], [-5.809, 4.504, -9.827], [-2.234, 5.609, -9.052], [0.036, 4.478, -8.194], [-4.093, 9.958, -8.13], [1.92, 2.844, -8.037], [-2.194, 8.332, -8.108], [-4.09, 4.214, -7.969], [-1.948, 2.951, -8.018], [-2.007, 7.095, -6.02], [-6.02, 7.095, -6.02], [2.007, 7.095, -6.02], [-4.013, 5.676, -6.02], [-8.027, 5.676, -6.02], [0.0, 5.676, -6.02], [-4.013, 4.257, -4.013], [-4.013, 9.932, -4.013], [0.0, 4.257, -4.013], [-2.007, 8.514, -4.013], [-6.02, 8.514, -4.013], [-2.007, 2.838, -4.013], [-2.007, 7.095, -2.007], [-6.02, 7.095, -2.007], [2.007, 7.095, -2.007], [-4.013, 5.676, -2.007], [-8.027, 5.676, -2.007], [0.0, 5.676, -2.007], [-4.013, 4.257, 0.0], [-4.013, 9.932, 0.0], [0.0, 4.257, 0.0], [-2.007, 8.514, 0.0], [-6.02, 8.514, 0.0], [-2.007, 2.838, 0.0], [-2.007, 7.095, 2.007], [-6.02, 7.095, 2.007], [2.007, 7.095, 2.007], [-4.013, 5.676, 2.007], [-8.027, 5.676, 2.007], [0.0, 5.676, 2.007], [-4.013, 4.257, 4.013], [-4.013, 9.932, 4.013], [0.0, 4.257, 4.013], [-2.007, 8.514, 4.013], [-6.02, 8.514, 4.013], [-2.007, 2.838, 4.013], [-2.007, 7.095, 6.02], [-6.02, 7.095, 6.02], [2.007, 7.095, 6.02], [-4.013, 5.676, 6.02], [-8.027, 5.676, 6.02], [0.0, 5.676, 6.02], [-4.034, 4.125, 7.942], [2.028, 2.84, 8.034], [-1.997, 2.765, 8.079], [0.004, 4.226, 8.027], [-2.047, 8.421, 8.095], [-4.001, 9.952, 8.034], [3.842, 5.91, 9.924], [-3.287, 7.596, 10.109], [-4.224, 5.276, 10.059], [-5.951, 7.137, 10.109], [0.192, 5.07, 10.363], [-0.991, 2.553, 10.297], [-0.895, 7.429, 10.576], [-2.118, 5.163, 11.347], [-3.184, 9.565, 11.58], [2.104, 5.82, 11.679], [2.673, 2.808, 12.219], [-4.712, 3.889, 12.075], [-2.397, 2.763, 12.283], [0.905, 0.557, 12.37], [-2.774, 7.534, 12.961], [0.027, 3.83, 12.615], [0.991, 2.359, 13.087], [-0.042, 6.725, 13.333], [-4.775, 6.124, 13.456], [3.134, 4.802, 13.718], [0.06, 4.976, 14.072], [-1.762, 5.988, 13.077], [-1.249, 1.577, 14.171], [-2.719, 4.732, 14.064], [-2.792, 8.179, 14.592], [1.148, 6.964, 14.648], [1.513, 1.857, 14.862], [-6.602, 4.339, 14.647], [-1.746, 3.263, 15.042], [1.448, 3.649, 15.262], [-0.559, 7.953, 14.675], [-1.783, 7.077, 15.632], [-6.304, 5.804, 15.611], [-2.791, 5.537, 15.791], [-4.558, 5.946, 16.035], [-0.237, 4.054, 15.526], [-3.294, 2.666, 15.846], [2.659, 4.633, 16.116], [-3.609, 9.705, 16.136], [-5.006, 7.769, 16.381], [-0.816, 5.588, 16.446], [0.543, 1.746, 16.399], [-1.869, 8.46, 16.806], [-4.287, 4.157, 16.253], [1.861, 6.251, 16.411], [-2.249, 4.852, 17.432], [1.787, 2.193, 17.74], [-4.965, 3.782, 17.874], [0.485, 6.043, 17.514], [-0.936, 1.599, 17.275], [-3.564, 8.473, 17.388], [-5.532, 5.569, 18.043], [-1.56, 3.241, 18.035], [4.125, 4.154, 18.449], [-2.858, 6.495, 18.07], [-0.075, 7.714, 18.124], [1.13, 4.291, 17.969], [-2.793, 2.568, 19.275], [-6.926, 5.431, 19.247], [-1.554, 7.087, 19.204], [-0.174, 3.755, 19.175], [2.49, 4.798, 19.134], [-4.226, 6.194, 19.219], [-1.955, 8.902, 19.5], [1.804, 6.542, 19.679], [-5.033, 7.864, 19.277], [-3.521, 4.344, 19.716], [-0.942, 5.388, 19.646], [0.688, 2.119, 19.202], [0.475, 5.993, 20.909], [-3.546, 8.597, 20.609], [-2.224, 4.831, 20.945], [-0.873, 1.305, 21.022], [1.772, 2.251, 20.658], [-4.879, 3.848, 20.876], [-2.97, 6.834, 20.43], [1.124, 4.251, 20.43], [-5.526, 5.504, 21.215], [-0.224, 7.714, 21.354], [-1.512, 3.114, 21.107], [3.831, 5.3, 20.506]]}, "structure_relaxed_in_r2scan": {"lattice_angstrom": [[4.013, 5.676, 0.0], [-8.027, 5.676, 0.0], [-2.221, 1.638, 38.605]], "species": ["H", "H", "H", "H", "H", "H", "H", "Pd", "Pd", "Pd", "Pd", "Pd", "H", "H", "H", "H", "Pd", "Pd", "Pd", "Pd", "Ge", "Ge", "Ge", "Pd", "H", "Pd", "Pd", "Ge", "Pd", "Pd", "Ge", "Pd", "Ge", "Pd", "Ge", "Pd", "Ge", "Ge", "Pd", "Ge", "Pd", "Pd", "Ge", "Ge", "Ge", "Ge", "Ge", "Ge", "Ge", "Ge", "Ge", "Ge", "Ge", "Ge", "Ge", "Ge", "Ge", "Ge", "Ge", "Ge", "Ge", "Ge", "Ge", "Ge", "Ge", "Ge", "Ge", "Ge", "Ge", "Ge", "Ge", "Ge", "Ge", "Ge", "Ge", "Ge", "Ge", "Ge", "Ge", "Ge", "Ge", "Ge", "Ge", "Ge", "Ge", "Ge", "Ge", "Ge", "Ge", "Ge", "Ge", "Ge", "Ge", "Ge", "Ge", "Ge", "Ge", "Pd", "Ge", "Ge", "Ge", "Pd", "Ge", "Pd", "Ge", "Pd", "Pd", "Pd", "Ge", "Pd", "Pd", "Pd", "H", "Pd", "Ge", "Ge", "H", "H", "Pd", "Pd", "H", "H", "Pd", "Pd", "H", "H", "H", "Pd", "H", "H", "Pd", "Pd", "Pd", "Pd", "H", "H", "H", "H", "H", "H", "H", "Pd", "Pd", "Pd", "Pd", "Pd", "Pd", "H", "H", "H", "H", "H", "H", "Pd", "Pd", "Pd", "Pd", "Pd", "Pd", "H", "H", "H", "H", "H", "H", "Pd", "Pd", "Pd", "Pd", "Pd", "Pd", "H", "H", "H", "H", "H", "H"], "cartesian_positions_angstrom": [[-2.121, 10.053, -20.421], [-2.562, 6.438, -16.788], [-5.247, 6.126, -16.622], [-1.491, 3.012, -15.637], [-4.047, 10.564, -16.474], [-0.1, 7.379, -16.73], [1.201, 3.766, -16.4], [-5.895, 7.73, -16.196], [0.578, 5.609, -16.148], [-4.852, 3.504, -16.316], [-2.169, 4.669, -16.15], [-0.626, 0.73, -15.788], [-2.572, 8.993, -15.986], [-3.794, 4.724, -15.416], [-4.659, 8.258, -15.112], [-0.823, 5.335, -15.079], [-3.028, 7.432, -15.298], [0.014, 3.338, -14.556], [-2.617, 2.197, -14.437], [-2.826, 10.069, -14.329], [1.912, 5.421, -14.033], [-6.878, 6.846, -14.122], [-1.086, 8.238, -13.938], [-3.784, 4.688, -13.653], [-3.704, 6.427, -13.922], [-5.333, 8.817, -13.399], [-0.455, 5.885, -13.284], [-1.608, 3.76, -12.666], [-2.98, 7.188, -12.441], [-5.753, 6.047, -12.127], [-3.28, 9.594, -11.919], [0.162, 2.257, -11.844], [1.83, 4.027, -11.266], [-3.725, 2.595, -11.728], [-3.67, 5.089, -11.058], [3.622, 5.499, -10.246], [-1.642, 7.366, -10.362], [-1.858, 1.803, -10.259], [0.36, 5.749, -10.371], [-6.466, 7.011, -9.94], [-5.756, 4.556, -9.824], [-2.18, 5.328, -9.139], [0.066, 4.451, -8.189], [-4.071, 9.973, -8.101], [1.961, 2.856, -8.006], [-2.151, 8.391, -8.102], [-4.068, 4.192, -7.942], [-1.94, 2.876, -8.056], [-2.007, 7.095, -6.02], [-6.02, 7.095, -6.02], [2.007, 7.095, -6.02], [-4.013, 5.676, -6.02], [-8.027, 5.676, -6.02], [0.0, 5.676, -6.02], [-4.013, 4.257, -4.013], [-4.013, 9.932, -4.013], [0.0, 4.257, -4.013], [-2.007, 8.514, -4.013], [-6.02, 8.514, -4.013], [-2.007, 2.838, -4.013], [-2.007, 7.095, -2.007], [-6.02, 7.095, -2.007], [2.007, 7.095, -2.007], [-4.013, 5.676, -2.007], [-8.027, 5.676, -2.007], [0.0, 5.676, -2.007], [-4.013, 4.257, 0.0], [-4.013, 9.932, 0.0], [0.0, 4.257, 0.0], [-2.007, 8.514, 0.0], [-6.02, 8.514, 0.0], [-2.007, 2.838, 0.0], [-2.007, 7.095, 2.007], [-6.02, 7.095, 2.007], [2.007, 7.095, 2.007], [-4.013, 5.676, 2.007], [-8.027, 5.676, 2.007], [0.0, 5.676, 2.007], [-4.013, 4.257, 4.013], [-4.013, 9.932, 4.013], [0.0, 4.257, 4.013], [-2.007, 8.514, 4.013], [-6.02, 8.514, 4.013], [-2.007, 2.838, 4.013], [-2.007, 7.095, 6.02], [-6.02, 7.095, 6.02], [2.007, 7.095, 6.02], [-4.013, 5.676, 6.02], [-8.027, 5.676, 6.02], [0.0, 5.676, 6.02], [-4.028, 4.146, 7.97], [2.05, 2.846, 8.027], [-1.969, 2.818, 8.015], [0.048, 4.233, 8.013], [-2.035, 8.41, 8.114], [-3.972, 9.953, 8.018], [3.824, 5.948, 9.868], [-3.261, 7.625, 10.157], [-4.206, 5.272, 10.098], [-5.909, 7.113, 10.084], [0.212, 5.118, 10.327], [-0.965, 2.585, 10.219], [-0.908, 7.36, 10.661], [-2.119, 5.111, 11.4], [-3.19, 9.596, 11.661], [2.131, 5.836, 11.666], [2.682, 2.809, 12.211], [-4.705, 3.83, 12.103], [-2.376, 2.723, 12.226], [0.89, 0.625, 12.306], [-2.777, 7.497, 12.938], [0.066, 3.814, 12.53], [0.972, 2.364, 13.093], [-0.059, 6.733, 13.342], [-4.807, 6.127, 13.439], [3.109, 4.834, 13.714], [0.037, 4.97, 13.938], [-1.789, 5.984, 13.183], [-1.284, 1.617, 14.163], [-2.786, 4.77, 14.122], [-2.78, 8.203, 14.548], [1.132, 6.96, 14.649], [1.478, 1.878, 14.893], [-6.657, 4.361, 14.639], [-1.795, 3.294, 14.978], [1.405, 3.705, 15.176], [-0.53, 7.933, 14.648], [-1.799, 7.131, 15.611], [-6.357, 5.824, 15.575], [-2.876, 5.659, 15.8], [-4.65, 5.943, 16.089], [-0.275, 4.104, 15.427], [-3.318, 2.696, 15.836], [2.638, 4.578, 16.113], [-3.646, 9.677, 16.144], [-5.106, 7.719, 16.311], [-0.853, 5.626, 16.435], [0.552, 1.901, 16.446], [-1.936, 8.465, 16.808], [-4.312, 4.156, 16.292], [1.919, 6.188, 16.389], [-2.254, 4.86, 17.352], [1.78, 2.19, 17.775], [-4.963, 3.74, 17.891], [0.487, 6.058, 17.462], [-0.972, 1.653, 17.211], [-3.578, 8.443, 17.427], [-5.547, 5.497, 18.03], [-1.554, 3.287, 18.063], [4.135, 4.121, 18.525], [-2.909, 6.504, 18.104], [-0.027, 7.706, 18.142], [1.133, 4.345, 18.008], [-2.77, 2.586, 19.276], [-6.953, 5.453, 19.209], [-1.546, 7.021, 19.167], [-0.163, 3.768, 19.2], [2.465, 4.865, 19.127], [-4.237, 6.152, 19.254], [-1.879, 8.837, 19.54], [1.82, 6.571, 19.787], [-5.052, 7.813, 19.276], [-3.536, 4.343, 19.756], [-0.906, 5.37, 19.677], [0.715, 2.102, 19.271], [0.475, 6.019, 20.904], [-3.495, 8.556, 20.572], [-2.227, 4.839, 20.964], [-0.842, 1.327, 21.023], [1.805, 2.272, 20.678], [-4.87, 3.823, 20.921], [-2.966, 6.786, 20.429], [1.16, 4.292, 20.389], [-5.548, 5.473, 21.247], [-0.18, 7.724, 21.433], [-1.457, 3.146, 20.922], [3.831, 5.348, 20.482]]}}], "notes_on_the_results": {"notes": ["the chemical potentials given are in the middle of the range that the two crystals allow; the search could add or remove atoms at those, as if from a reservoir, and the interface energy includes what that gained; had the two crystals been their only source, with pure elements left over, the same cells would give about −0.3 J/m², or less if those elements reacted in turn", "at hole barriers under 0.02 eV the Fermi level is inside r²SCAN's own valence band, whose holes may hold the barrier up", "in all of its cells the two crystals have mixed, so the interface isn't abrupt: the barrier there is that of the mixed layer found, and not of the contact's own crystal and face, and the interface energy includes the heat of that reaction, as far as this thin cell and short search let it go"]}, "run_times": ["structure search with the learned potential PET-MAD, 3 runs (126 to 192 atoms): 496 to 1,071 s each on 16 vCPUs (AMD EPYC).", "r²SCAN relaxation in our DFT code, 2 runs (126 to 177 atoms): 648 to 763 s each on 16 vCPUs (Intel Xeon).", "r²SCAN single point in our DFT code (126 atoms): 344 s on 16 vCPUs (AMD EPYC).", "r²SCAN single point in our DFT code (177 atoms): 190 s on 60 vCPUs (AMD EPYC)."]}